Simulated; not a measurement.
{"formula": "YGe0.233Ga0.767", "space_group": "Cmcm", "property": "random alloy", "of": {"alloy": "YGe1-xGax", "x": 0.767}, "method": {"name": "r²SCAN on a special quasirandom cell of 60 atoms, at 0 K and without the entropy of mixing", "program": "The DFT code, and icet 4.0 for the arrangement", "known_error": "We have no test on such alloys, and in our tests on eight alloys of two metals, the mixing energy missed the measured or fitted one by 17 meV per atom on average, and by 48 in Cu–Au."}, "notes": ["The cell's spins were started in the ferromagnetic order that was found for YGa. No other start was tried, so a lower state may exist, and a real alloy's spins may be disordered. The mixing energy is taken from each end member's own lowest state, which for YGe has no moments.", "In our tests on metals, r²SCAN made strong magnets' moments 14% too large on average, and gave moments to many that have no magnetic order, which can also shift a mixing energy.", "The distances are means over each shared site's 2 nearest atoms.", "The formation energy is relative to hcp Y (ferromagnetic in r²SCAN, unlike the real metal; the moments lower that metal by about 40 meV per Y atom), α-Ga and diamond Ge."], "structure": {"cell": {"a": 4.319, "b": 10.82, "c": 4.036}, "sites": [["Y", "4c", 0, 0.1396, 0.25], [{"Ge": 0.233, "Ga": 0.767}, "4c", 0, 0.4248, 0.25]], "relaxed_in": "r²SCAN", "starting_structure": "one between the relaxed YGe and YGa, both begun in the structure of YGe, which is a calculated one from the Materials Project"}, "values": {"mixing_energy_meV_per_atom": -19.8, "interaction_parameter_eV_per_shared_site": -0.221, "formation_energy_eV_per_atom": -0.834, "net_spin_moment_μB_per_atom": 0.16, "mean_sizes_of_spin_moments_in_atomic_spheres_μB": {"Y": 0.12}, "density_g_per_cm3": 5.61, "volume_Å3_per_atom": 23.58, "volume_above_vegards_law_percent": -0.2, "mean_nearest_neighbour_distances_Å": {"Ge–Ge": 2.64, "Ge–Ga": 2.6, "Ga–Ga": 2.58}}, "ground_state": {"method": "r²SCAN", "program": "dft", "energy_above_hull_meV_per_atom": 0}, "notes_on_the_results": {"notes": ["Among measured and predicted phases the hull is of YGa (Cmcm), Y4Ge3 (I-43d) and YGa2 (P6/mmm), and lies 19 meV per atom below the end members in this structure, from which the mixing energy is taken. The alloy lies below that hull.", "The mixing energy takes the end members on the cell's own k-points, and would be −19.8 meV per atom with them on their usual meshes. In our tests on small cells of metals, the k-points left errors of up to 4 meV per atom in the mixing energy.", "The structure is the supercell's average, in YGe's symmetry, and the atoms lie up to 0.04 Å from its sites. A learned potential took the relaxation's first steps, and DFT finished it."]}, "run_times": {"this_property": ["r²SCAN single point, 10 runs: from 5 s (4 atoms, 120 k-points, spin-polarised) to 14 s (4 atoms, 420 k-points, spin-polarised, light settings) on 4 vCPUs (AMD EPYC), summing to 90 s.", "r²SCAN single point, 2 runs (8 atoms, spin-polarised, light settings): 5 s (256 k-points) and 6 s (192 k-points) on 16 vCPUs (AMD EPYC).", "r²SCAN relaxation (4 atoms, 400 k-points, 5 steps): 10 s on 4 vCPUs (AMD EPYC).", "r²SCAN relaxation (4 atoms, 2,304 k-points, 5 steps): 13 s on 16 vCPUs (AMD EPYC).", "r²SCAN single point with band energies (4 atoms, 480 k-points, bands at 401 k-points): 10 s on 4 vCPUs (AMD EPYC).", "The learned potential PET-MAD, first guess at the structure, which DFT may not use (4 atoms): 11 s on 4 vCPUs (AMD EPYC).", "r²SCAN single point, 9 runs: from 7 s (4 atoms, 320 k-points, light settings) to 21 s (4 atoms, 320 k-points, spin-polarised, light settings) on 4 vCPUs (AMD EPYC), summing to 1.9 min.", "r²SCAN single point, 5 runs: from 9 s (8 atoms, 192 k-points, spin-polarised, light settings) to 15 min (60 atoms, 80 k-points, spin-polarised) on 16 vCPUs (AMD EPYC), summing to 16 min.", "r²SCAN relaxation, 4 runs: from 9 s (4 atoms, 400 k-points, spin-polarised, 4 steps) to 8.6 min (60 atoms, 36 k-points, spin-polarised, 5 steps) on 16 vCPUs (AMD EPYC), summing to 9.4 min.", "r²SCAN relaxation (4 atoms, 400 k-points, 4 steps): 12 s on 4 vCPUs (AMD EPYC).", "r²SCAN single point with band energies (4 atoms, 2,160 k-points, bands at 347 k-points, spin-polarised): 20 s on 16 vCPUs (AMD EPYC).", "The learned potential PET-OMat, relaxations of the shaken end members, with the choice of their supercell (60 atoms): 23 s on 4 vCPUs (AMD EPYC).", "icet and the learned potential PET-OMat, search for a special quasirandom structure, and its relaxation to start DFT from (60 atoms): 26 s on 4 vCPUs (AMD EPYC).", "Together these used 7.3 vCPU-hours.", "Its runs, timed or not, include those on its pure end members."]}}